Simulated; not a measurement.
{"formula": "BaGa2UCl8", "space_group": "Pmmm", "property": "orbital make-up of the electronic states", "method": {"name": "r²SCAN+rVV10, with Löwdin's projections of the states", "program": "our DFT code", "known_error": "In our tests on 61 crystals, our DFT code and VASP agreed within 0.05 eV on a centre and 1 point on a share nine times in ten, but another choice of orbitals often changes a share by 10 to 60% of itself, and typically moves a centre by 0.1 eV, or by 0.3 for an early metal's d and 0.7 for a metal's p."}, "notes": ["Our DFT code projects the states on free atoms' orbitals, made orthogonal by Löwdin's method, and our own script averages over energy, so counts and shares are approximate.", "A shell's centre is the mean energy of the middle 80% of its filled states, over all its element's atoms, and its marks are the means around their 10% and 90% points. Its count includes its share of the bonds, so a formally empty shell has one too.", "Energies are from the valence-band top, and states are counted down to −12 eV, or −17 for Ba 5p, Ga 4s, Ga 4p, U 6d and Cl 3p. A shell may have gaps between its marks, so its centre is a mean and needn't be a level. Weight in a distant band can pull a mark far out, and the centre too.", "In reality the 5f states of U are much changed by spin–orbit coupling and by correlation, which are left out, so their figures are only a rough guide.", "The shares of the highest filled and the lowest empty state are means over any states that are degenerate with them. Those within 0.3 eV can differ, since a flatter band nearby can outweigh that state.", "The rest of the states lies in shells that aren't named, such as most elements' outer s, or in no orbital, as between the atoms. Most metals' empty p shells aren't projected on, so their neighbours' counts and shares take in part of that weight.", "The empty d shell of Ba is projected on for the shares, and not for the counts.", "The d shells of Ba and U are wide enough to take in part of the neighbours' states, so their weight in the filled states can be too high.", "These states are calculated without spin–orbit coupling, which would split Ba 5p.", "The remaining notes are on the crystal's structure and ground state.", "A partly filled 5f shell has several states in r²SCAN, and a calculation can end in one that is up to 0.1 eV per atom above the lowest, with another gap and another ranking of the magnetic orders. In our tests against measurement, r²SCAN bound uranium's fluorides and chlorides too strongly, by 0.06 to 0.24 eV per atom, and most at its highest valences.", "The ground state's moments on uranium are the spins alone, without the orbital moments that spin–orbit coupling brings. The real moments on uranium, and their order, may be quite different, or they may vanish.", "r²SCAN puts the filled 5f levels of uranium too high and the empty ones too low, so the real gap may be much wider than r²SCAN's, as it was by 1.5 to 2 eV in our tests of three dioxides.", "With spin–orbit coupling a gap in r²SCAN+rVV10 is usually too narrow, so it needn't be nearer the real one than the gap without.", "r²SCAN+rVV10 can choose the wrong magnetic order, or give one to a crystal that really has none."], "caution": "The crystal's structure or ground state is in some doubt; see the notes after the results.", "values": {"filled_shells": {"Ba 5p": {"electrons_per_atom": 6.0, "centre_eV": -11.92, "lower_mark_eV": -12.3, "upper_mark_eV": -11.7}, "Ga 4s": {"electrons_per_atom": 1.9, "centre_eV": -2.8, "lower_mark_eV": -5.2, "upper_mark_eV": -0.5}, "Ga 4p": {"electrons_per_atom": 0.8, "centre_eV": null, "lower_mark_eV": null, "upper_mark_eV": -2.1}, "U 6d": {"electrons_per_atom": 2.0, "centre_eV": null, "lower_mark_eV": null, "upper_mark_eV": -2.6}, "U 5f": {"electrons_per_atom": 2.8, "centre_eV": -0.96, "lower_mark_eV": -3.2, "upper_mark_eV": -0.3}, "Cl 3p": {"electrons_per_atom": 5.4, "centre_eV": -2.94, "lower_mark_eV": -4.4, "upper_mark_eV": -1.6}}, "shares_within_0.3_eV_of_the_valence_band_top_percent": {"U 5f": 69, "Cl 3p": 19, "Ga 4s": 10, "the rest": 1}, "shares_within_0.3_eV_of_the_conduction_band_bottom_percent": {"U 5f": 90, "Cl 3p": 8, "Ga 4s": 1, "the rest": 1}, "shares_of_the_highest_filled_state_percent": {"U 5f": 55, "Cl 3p": 27, "Ga 4s": 16, "the rest": 1}, "shares_of_the_lowest_empty_state_percent": {"U 5f": 95, "Cl 3p": 3, "Ga 4p": 2}, "other_spins_edge_below_the_valence_band_top_eV": 0.25, "other_spins_edge_above_the_conduction_band_bottom_eV": 0.96, "top_and_bottom_have_opposite_spins": false}, "structure": {"cell": {"a": 4.901, "b": 7.141, "c": 9.637}, "sites": [["Ba", "1a", 0, 0, 0], ["Ga", "2t", 0.5, 0.5, 0.2407], ["U", "1c", 0, 0, 0.5], ["Cl", "2o", 0.5, 0.2606, 0], ["Cl", "2p", 0.5, 0.2131, 0.5], ["Cl", "4u", 0, 0.2351, 0.2804]], "relaxed_in": "r²SCAN+rVV10", "starting_structure": "a calculated one from the Alexandria database"}, "ground_state": {"method": "r²SCAN+rVV10", "program": "our DFT code", "energy_above_hull_meV_per_atom": 132, "magnetic_order": "ferromagnetic", "kind_of_order_is_decided_in_this_method": false}, "notes_on_the_results": {"notes": ["Part of Ga 4p lies far down, among the s bands, which pull its lower mark down to −15.1 eV, and can pull its centre too, which comes out at −5.53 eV, so neither is given as a value.", "Part of U 6d lies far down, among the s bands, which pull its lower mark down to −15.3 eV, and can pull its centre too, which comes out at −6.13 eV, so neither is given as a value.", "The highest energy at which Ba 5p holds most of the states is −11.64 eV, and the next band begins 6.10 eV above that.", "The remaining notes are on the crystal's structure and ground state.", "The crystal's relaxation moved far from the starting structure.", "The crystal's relaxation began in space group P2/m with 12 atoms in the primitive cell, and ended within 0.03 Å of the higher symmetry of space group Pmmm.", "The crystal's strongest bonds, judged by their lengths, formed layers before its relaxation, and now form a three-dimensional network.", "The magnetic order is undecided, since the lowest states are too close to rank with confidence.", "The gap depends on the order: in r²SCAN+rVV10 and on the same k-points, another state, with opposed spins and no net moment, has a gap that is 0.06 eV wider."]}, "run_times": {"this_property": ["Our DFT code, r²SCAN+rVV10 single point with density of states, 2 runs (12 atoms, 72 k-points, 576-point k-mesh for the density of states, spin-polarised): 96 s to 1.8 min each on 16 vCPUs (Intel Xeon).", "Of these, the runs added for the analysis of the shells (methods run: r²SCAN+rVV10) used 26 vCPU-minutes.", "Of these, the runs added for the analysis of the band edges (methods run: r²SCAN+rVV10) used 29 vCPU-minutes.", "A calculation may also rest on runs that weren't added for it."]}}